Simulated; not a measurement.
{"formula": "TiPd8Ge2", "space_group": "C2/m", "property": "optical response and colour of a metal", "method": {"name": "r²SCAN", "program": "dft", "known_error": "In our tests on 21 metals, its reflectance near 633 nm missed the measured one by 4 percentage points in the median, but by 19 to 28 in copper, TiN and AuAl₂, and in an earlier test by 38 in VN."}, "notes": ["The spectrum is that of independent particles, without local fields or spin–orbit coupling. The free electrons' damping isn't calculated, but taken as 0.1 eV. The transitions between bands are smeared by 0.1 eV, and their lifetimes, which would smooth peaks and dips, are left out.", "A reflectance is a flat surface's at normal incidence, and the colour is that of its mirror reflection in daylight. They and ε are means over polarisations. The film is free-standing and has that mean ε, and the sunlight is AM1.5G. The sphere is far smaller than the wavelength, and a value for a range is a mean over photon energy.", "The lowest plasmon is taken as the first energy at which ε₁ rises through zero with an ε₂ under 2, or under 5 if that zero is sharp."], "structure": {"cell": {"a": 14.081, "b": 4.057, "c": 6.397, "beta": 115.03}, "sites": [["Ti", "2a", 0, 0, 0], ["Pd", "4i", 0.1028, 0, 0.4593], ["Pd", "4i", 0.1738, 0, 0.9376], ["Pd", "4i", 0.3349, 0, 0.7563], ["Pd", "4i", 0.4677, 0, 0.2462], ["Ge", "4i", 0.3094, 0, 0.33]], "relaxed_in": "r²SCAN", "starting_structure": "a calculated one from the Alexandria database"}, "values": {"unscreened_plasma_energy_of_free_electrons_eV": 3.09, "least_unscreened_plasma_energy_over_polarisations_eV": 2.28, "polarisation_of_plasmon_and_onset": "in the direction in which the crystal conducts best", "lowest_plasmon_eV": null, "interband_onset_eV": null, "reflectance_percent": {"450 nm": 59, "550 nm": 63, "633 nm": 62, "650 nm": 61}, "permittivity_at_633_nm": {"ε1": -2.4, "ε2": 29}, "interband_ε2": {"0.5 eV": 68, "0.75 eV": 55, "1 eV": 43, "1.25 eV": 33, "1.5 eV": 33, "2 eV": 28, "3 eV": 15, "5 eV": 6.6}, "plasmonic_quality_−ε1/ε2_at_633_nm": 0.08, "colour_CIELAB": {"L*": 83, "a*": -1, "b*": 3, "C*": 3}, "sunlight_absorbed_by_an_opaque_piece_percent": 38, "daylight_through_a_10_nm_film_percent": 17, "width_of_hyperbolic_range_eV": 0.0, "absorption_of_a_small_sphere_in_water_um2_per_um3": {"400 to 700 nm": 13, "700 to 1350 nm": 3.9}, "mean_interband_ε2_from_800_to_2500_nm": 44}, "ground_state": {"method": "r²SCAN", "program": "dft", "energy_above_hull_meV_per_atom": 52, "magnetic_order": "none"}, "notes_on_the_results": {"notes": ["The free electrons' plasma energy is 3.09 eV (3.6 along b, 3.3 at 51° from c and 2.3 at 26° from a). The plasmon is given for light polarised in the direction in which the crystal conducts best. That polarisation's ε₁ first rises through zero at 0.62 eV, but with an ε₂ of 56 that is too damped to count as a plasmon. That polarisation has no plasmon up to 24 eV.", "For light polarised in the direction in which the crystal conducts best, the ε₂ of the transitions between bands is already over 1 at 0.3 eV, the lowest energy that is looked at, so no onset is given.", "At 633 nm, by axis, ε is −12 + 29i at 54° from c, −2.4 + 33i along b and 7.0 + 27i at 29° from a. Depending on the polarisation, the reflectance runs from 55 to 67%, a contrast of 12 points.", "The absorption of a small sphere of it in water has no strong, clear peak between 0.5 and 5 eV, but rises to 75 μm² per μm³ by 5 eV. The sphere's plasmon needs ε₁ near −3.5 and a small ε₂.", "From 0.3 eV, the lowest energy that is looked at, to 2.26 eV, ε₁ is negative for one polarisation and positive for another. But to count as hyperbolic it has to be larger in size than ε₂ in both, and no such range is 0.05 eV wide. Within that stretch it comes nearest at 0.52 eV, where ε is −32 + 79i nearly perpendicular to the ab plane and 29 + 67i at 7° from a."]}, "run_times": {"this_property": ["r²SCAN single point with independent-particle optics (11 atoms, 384 k-points, 190 bands, k·p interpolation between the k-points): 77 s on 16 vCPUs (AMD EPYC)."]}}